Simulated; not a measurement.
{"material": "Cu₃Au(111) on MoO₂(100) (tugarinovite structure)", "family": "metal films on metallic oxides", "design": {"metal": "Cu3Au(111)", "substrate": "MoO2(100)"}, "interface": "Cu₃Au(111) on MoO₂(100) (tugarinovite structure)", "metal_structure": "L1₂", "model": "A clean film on a clean face, at 0 K. It is strained to a common cell with at least six of its atoms to a layer, and never to a smaller one or a multiple of that, even where the two lattices match, so it usually meets the face at many different sites. The work of adhesion is the work to part them, or twice the metal's surface energy if that is less. The contact angle follows from it by the Young–Dupré equation.", "method": "r²SCAN+rVV10 with PAW at 450 eV, in the DFT code. The learned potential PET-MAD searched for the face's reconstruction and the film's placing, and DFT relaxed the lowest that it found, with the ceramic's lower half held and the film's outer layers rigid. There is no dipole correction. Each material's crystal and surface energy, and an insulator's band edges, were calculated once beforehand, and aren't among this design's timed runs.", "check_against_measurements": {"summary": "No measurement of wetting was found for these crystals, so the values are unchecked. On insulating oxides and halides, the same method's changes were 0.73 J/m² off, against 0.84 for predicting none.", "properties": {}}, "known_limit": "There is no Hubbard U, and no spin unless the metal is a magnet, so the oxide's metal ions at the cut face may be poorly described.", "warnings": ["To fit the cell, the film is strained by over 7% in one direction, far more than a thick film would hold. The work to part is that strained film's, while the metal's surface energy, which sets the contact angle and caps the work of adhesion, is the unstrained one.", "The film is perfectly ordered, and none of its elements is let gather at a face. Its contact angle is only formal."], "work_of_adhesion_J_per_m2": 1.22, "work_to_part_J_per_m2": 1.22, "work_to_part_before_sides_relax_J_per_m2": 1.56, "work_to_part_by_PET_MAD_J_per_m2": 0.7, "given_back_as_sides_relax_J_per_m2": {"film": 0.12, "ceramic": 0.22}, "contact_angle_degrees": 104, "metal_surface_energy_J_per_m2": 1.63, "ceramic_surface_energy_mean_of_both_faces_J_per_m2": 1.7, "first_layer_above_highest_ceramic_atom_angstrom": 1.96, "first_layer_to_nearest_ceramic_atom": {"Au–O": {"least_angstrom": 2.55, "mean_angstrom": 2.73, "film_atoms": 6, "film_atoms_near_the_least": 6, "near_means_within_angstrom": 0.35}, "Au–Mo": {"least_angstrom": 2.87, "mean_angstrom": 3.16, "film_atoms": 6, "film_atoms_near_the_least": 4, "near_means_within_angstrom": 0.35}, "Cu–O": {"least_angstrom": 1.96, "mean_angstrom": 2.49, "film_atoms": 18, "film_atoms_near_the_least": 10, "near_means_within_angstrom": 0.35}, "Cu–Mo": {"least_angstrom": 2.85, "mean_angstrom": 3.04, "film_atoms": 18, "film_atoms_near_the_least": 16, "near_means_within_angstrom": 0.35}}, "in_the_top_angstrom_of_a_cell_of_the_bare_face": "2 O and 2 Mo", "area_angstrom2": 136.8, "film_principal_strains": [0.03, -0.0745], "angle_as_laid_between_film_shortest_in_plane_bond_and_face_shortest_repeat_degrees": 0.0, "k_mesh": [5, 1, 1], "crystals": ["MoO₂ is indexed in P21/c, with a = 5.522 Å, b = 4.864 Å, c = 5.625 Å, β = 120.2°, as DFT relaxed it. It started from the Materials Project's entry mp-559140, which PET-MAD relaxed first.", "Cu₃Au is indexed in Pm-3m, with a = 3.716 Å, as DFT relaxed it. It started from the Crystallography Open Database's entry 9013496, which PET-MAD relaxed first."], "structure_relaxed_by_PET_MAD": {"cell_angstrom": [[4.864, 0.0, 0.0], [0.0, 28.126, 0.0], [0.0, 0.0, 27.945]], "elements": ["O", "O", "O", "O", "O", "O", "O", "O", "O", "O", "Mo", "Mo", "Mo", "Mo", "Mo", "Mo", "Mo", "Mo", "Mo", "Mo", "O", "O", "O", "O", "O", "O", "O", "O", "O", "O", "O", "O", "O", "O", "O", "O", "O", "O", "O", "O", "Mo", "Mo", "Mo", "Mo", "Mo", "Mo", "Mo", "Mo", "Mo", "Mo", "O", "O", "O", "O", "O", "O", "O", "O", "O", "O", "O", "O", "O", "O", "O", "O", "O", "O", "O", "O", "Mo", "Mo", "Mo", "Mo", "Mo", "Mo", "Mo", "Mo", "Mo", "Mo", "O", "O", "O", "O", "O", "O", "O", "O", "O", "O", "O", "O", "O", "O", "O", "O", "O", "O", "O", "O", "Mo", "Mo", "Mo", "Mo", "Mo", "Mo", "Mo", "Mo", "Mo", "Mo", "O", "O", "O", "O", "O", "O", "O", "O", "O", "O", "Cu", "Cu", "Cu", "Cu", "Cu", "Cu", "Cu", "Cu", "Cu", "Cu", "Cu", "Cu", "Cu", "Cu", "Cu", "Cu", "Cu", "Cu", "Au", "Au", "Au", "Au", "Au", "Au", "Cu", "Cu", "Cu", "Cu", "Cu", "Cu", "Cu", "Cu", "Cu", "Cu", "Cu", "Cu", "Cu", "Cu", "Cu", "Cu", "Cu", "Cu", "Au", "Au", "Au", "Au", "Au", "Au", "Cu", "Cu", "Cu", "Cu", "Cu", "Cu", "Cu", "Cu", "Cu", "Cu", "Cu", "Cu", "Cu", "Cu", "Cu", "Cu", "Cu", "Cu", "Au", "Au", "Au", "Au", "Au", "Au", "Cu", "Cu", "Cu", "Cu", "Cu", "Cu", "Cu", "Cu", "Cu", "Cu", "Cu", "Cu", "Cu", "Cu", "Cu", "Cu", "Cu", "Cu", "Au", "Au", "Au", "Au", "Au", "Au"], "positions_angstrom": [[1.348, 2.103, 5.5], [1.348, 7.728, 5.5], [1.348, 13.353, 5.5], [1.348, 18.978, 5.5], [1.348, 24.604, 5.5], [1.083, 4.915, 5.5], [1.083, 10.54, 5.5], [1.083, 16.166, 5.5], [1.083, 21.791, 5.5], [1.083, 27.416, 5.5], [2.281, 3.724, 6.249], [2.281, 9.349, 6.249], [2.281, 14.974, 6.249], [2.281, 20.599, 6.249], [2.281, 26.224, 6.249], [0.151, 0.911, 6.249], [0.151, 6.536, 6.249], [0.151, 12.161, 6.249], [0.151, 17.786, 6.249], [0.151, 23.412, 6.249], [3.79, 2.448, 6.699], [3.79, 8.073, 6.699], [3.79, 13.698, 6.699], [3.79, 19.324, 6.699], [3.79, 24.949, 6.699], [3.506, 5.261, 6.699], [3.506, 10.886, 6.699], [3.506, 16.511, 6.699], [3.506, 22.136, 6.699], [3.506, 27.762, 6.699], [1.37, 3.286, 7.858], [1.37, 8.911, 7.858], [1.37, 14.536, 7.858], [1.37, 20.161, 7.858], [1.37, 25.786, 7.858], [1.062, 0.473, 7.859], [1.062, 6.098, 7.859], [1.062, 11.724, 7.859], [1.062, 17.349, 7.859], [1.062, 22.974, 7.859], [2.506, 4.856, 8.401], [2.506, 10.482, 8.401], [2.506, 16.107, 8.401], [2.506, 21.732, 8.401], [2.506, 27.357, 8.401], [4.79, 2.043, 8.402], [4.79, 7.669, 8.402], [4.79, 13.294, 8.402], [4.79, 18.919, 8.402], [4.79, 24.544, 8.402], [3.911, 3.716, 9.159], [3.911, 9.342, 9.159], [3.911, 14.967, 9.159], [3.911, 20.592, 9.159], [3.911, 26.217, 9.159], [3.384, 0.904, 9.159], [3.384, 6.529, 9.159], [3.384, 12.154, 9.159], [3.384, 17.779, 9.159], [3.384, 23.405, 9.159], [1.499, 4.886, 10.216], [1.474, 10.517, 10.206], [1.476, 16.144, 10.211], [1.482, 21.758, 10.22], [1.489, 27.409, 10.207], [0.952, 2.081, 10.208], [0.946, 7.696, 10.216], [0.939, 13.346, 10.204], [0.929, 18.949, 10.214], [0.954, 24.58, 10.203], [2.403, 0.963, 11.003], [2.402, 6.578, 10.996], [2.364, 12.204, 10.985], [2.375, 17.824, 10.998], [2.387, 23.447, 11.002], [0.055, 3.762, 10.997], [0.043, 9.385, 11.001], [0.028, 15.027, 11.002], [0.027, 20.642, 10.995], [0.066, 26.27, 10.983], [3.851, 5.362, 11.523], [3.789, 10.952, 11.545], [3.801, 16.6, 11.588], [3.817, 22.231, 11.53], [3.822, 27.84, 11.548], [3.489, 2.539, 11.587], [3.474, 8.169, 11.528], [3.468, 13.777, 11.547], [3.438, 19.427, 11.521], [3.5, 25.017, 11.543], [1.359, 0.561, 12.621], [1.447, 6.118, 12.663], [1.281, 11.819, 12.594], [1.381, 17.393, 12.664], [1.368, 23.029, 12.665], [1.046, 3.328, 12.666], [1.061, 8.966, 12.668], [1.069, 14.623, 12.624], [0.98, 20.18, 12.666], [1.144, 25.881, 12.598], [2.487, 2.12, 13.244], [2.506, 7.738, 13.226], [2.448, 13.369, 13.211], [2.472, 19.004, 13.21], [2.52, 24.621, 13.218], [4.822, 4.94, 13.209], [4.774, 10.556, 13.218], [4.807, 16.183, 13.242], [4.789, 21.803, 13.225], [4.848, 27.434, 13.21], [3.742, 0.8, 13.882], [3.954, 6.593, 13.78], [3.623, 12.03, 13.857], [3.85, 17.843, 13.864], [3.792, 23.365, 13.883], [3.444, 3.779, 13.87], [3.505, 9.298, 13.887], [3.554, 14.859, 13.886], [3.341, 20.657, 13.785], [3.666, 26.098, 13.857], [8.428, 28.208, 15.872], [5.979, 51.646, 15.999], [8.598, 37.484, 15.847], [5.901, 32.872, 15.992], [8.713, 46.754, 15.783], [6.156, 42.217, 15.874], [7.316, 30.359, 16.06], [4.64, 54.013, 15.663], [7.545, 39.948, 15.68], [4.637, 34.991, 15.648], [7.535, 49.057, 15.656], [4.867, 44.427, 16.054], [6.02, 28.145, 15.864], [8.444, 51.546, 15.845], [6.197, 37.584, 16.002], [8.326, 32.688, 15.783], [6.272, 46.934, 15.992], [8.613, 42.274, 15.872], [4.938, 30.489, 15.91], [7.044, 53.911, 15.951], [5.14, 39.852, 15.937], [7.046, 35.189, 15.951], [5.125, 49.254, 15.947], [7.246, 44.557, 15.916], [6.071, 29.562, 18.145], [8.558, 52.97, 17.986], [6.046, 38.945, 18.187], [8.551, 34.214, 17.957], [6.062, 48.332, 18.19], [8.513, 43.63, 18.12], [4.847, 31.893, 18.128], [7.292, 27.26, 18.1], [4.884, 41.321, 18.095], [7.296, 36.603, 18.146], [4.881, 50.666, 18.146], [7.327, 45.958, 18.13], [8.523, 29.566, 18.121], [6.127, 53.006, 18.189], [8.48, 38.908, 17.981], [6.11, 34.267, 18.192], [8.485, 48.275, 17.957], [6.1, 43.624, 18.146], [7.286, 31.937, 18.121], [4.851, 27.19, 18.051], [7.326, 41.255, 18.056], [4.853, 36.548, 18.031], [7.324, 50.611, 18.03], [4.889, 45.999, 18.121], [8.517, 31.043, 20.3], [6.085, 54.482, 20.3], [8.517, 40.418, 20.3], [6.085, 35.731, 20.3], [8.517, 49.794, 20.3], [6.085, 45.106, 20.3], [4.869, 28.699, 20.3], [7.301, 52.138, 20.3], [4.869, 38.075, 20.3], [7.301, 33.387, 20.3], [4.869, 47.45, 20.3], [7.301, 42.762, 20.3], [6.085, 31.043, 20.3], [8.517, 54.482, 20.3], [6.085, 40.418, 20.3], [8.517, 35.731, 20.3], [6.085, 49.794, 20.3], [8.517, 45.106, 20.3], [7.301, 28.699, 20.3], [4.869, 52.138, 20.3], [7.301, 38.075, 20.3], [4.869, 33.387, 20.3], [7.301, 47.45, 20.3], [4.869, 42.762, 20.3], [8.517, 27.918, 22.445], [6.085, 51.356, 22.445], [8.517, 37.293, 22.445], [6.085, 32.606, 22.445], [8.517, 46.669, 22.445], [6.085, 41.981, 22.445], [7.301, 30.262, 22.445], [4.869, 53.7, 22.445], [7.301, 39.637, 22.445], [4.869, 34.95, 22.445], [7.301, 49.013, 22.445], [4.869, 44.325, 22.445], [6.085, 27.918, 22.445], [8.517, 51.356, 22.445], [6.085, 37.293, 22.445], [8.517, 32.606, 22.445], [6.085, 46.669, 22.445], [8.517, 41.981, 22.445], [4.869, 30.262, 22.445], [7.301, 53.7, 22.445], [4.869, 39.637, 22.445], [7.301, 34.95, 22.445], [4.869, 49.013, 22.445], [7.301, 44.325, 22.445]]}, "structure_relaxed_by_DFT": {"cell_angstrom": [[4.864, 0.0, 0.0], [0.0, 28.126, 0.0], [0.0, 0.0, 27.945]], "elements": ["O", "O", "O", "O", "O", "O", "O", "O", "O", "O", "Mo", "Mo", "Mo", "Mo", "Mo", "Mo", "Mo", "Mo", "Mo", "Mo", "O", "O", "O", "O", "O", "O", "O", "O", "O", "O", "O", "O", "O", "O", "O", "O", "O", "O", "O", "O", "Mo", "Mo", "Mo", "Mo", "Mo", "Mo", "Mo", "Mo", "Mo", "Mo", "O", "O", "O", "O", "O", "O", "O", "O", "O", "O", "O", "O", "O", "O", "O", "O", "O", "O", "O", "O", "Mo", "Mo", "Mo", "Mo", "Mo", "Mo", "Mo", "Mo", "Mo", "Mo", "O", "O", "O", "O", "O", "O", "O", "O", "O", "O", "O", "O", "O", "O", "O", "O", "O", "O", "O", "O", "Mo", "Mo", "Mo", "Mo", "Mo", "Mo", "Mo", "Mo", "Mo", "Mo", "O", "O", "O", "O", "O", "O", "O", "O", "O", "O", "Cu", "Cu", "Cu", "Cu", "Cu", "Cu", "Cu", "Cu", "Cu", "Cu", "Cu", "Cu", "Cu", "Cu", "Cu", "Cu", "Cu", "Cu", "Au", "Au", "Au", "Au", "Au", "Au", "Cu", "Cu", "Cu", "Cu", "Cu", "Cu", "Cu", "Cu", "Cu", "Cu", "Cu", "Cu", "Cu", "Cu", "Cu", "Cu", "Cu", "Cu", "Au", "Au", "Au", "Au", "Au", "Au", "Cu", "Cu", "Cu", "Cu", "Cu", "Cu", "Cu", "Cu", "Cu", "Cu", "Cu", "Cu", "Cu", "Cu", "Cu", "Cu", "Cu", "Cu", "Au", "Au", "Au", "Au", "Au", "Au", "Cu", "Cu", "Cu", "Cu", "Cu", "Cu", "Cu", "Cu", "Cu", "Cu", "Cu", "Cu", "Cu", "Cu", "Cu", "Cu", "Cu", "Cu", "Au", "Au", "Au", "Au", "Au", "Au"], "positions_angstrom": [[1.348, 2.103, 5.5], [1.348, 7.728, 5.5], [1.348, 13.353, 5.5], [1.348, 18.978, 5.5], [1.348, 24.604, 5.5], [1.083, 4.915, 5.5], [1.083, 10.54, 5.5], [1.083, 16.166, 5.5], [1.083, 21.791, 5.5], [1.083, 27.416, 5.5], [2.281, 3.724, 6.249], [2.281, 9.349, 6.249], [2.281, 14.974, 6.249], [2.281, 20.599, 6.249], [2.281, 26.224, 6.249], [0.151, 0.911, 6.249], [0.151, 6.536, 6.249], [0.151, 12.161, 6.249], [0.151, 17.786, 6.249], [0.151, 23.412, 6.249], [3.79, 2.448, 6.699], [3.79, 8.073, 6.699], [3.79, 13.698, 6.699], [3.79, 19.324, 6.699], [3.79, 24.949, 6.699], [3.506, 5.261, 6.699], [3.506, 10.886, 6.699], [3.506, 16.511, 6.699], [3.506, 22.136, 6.699], [3.506, 27.762, 6.699], [1.37, 3.286, 7.858], [1.37, 8.911, 7.858], [1.37, 14.536, 7.858], [1.37, 20.161, 7.858], [1.37, 25.786, 7.858], [1.062, 0.473, 7.859], [1.062, 6.098, 7.859], [1.062, 11.724, 7.859], [1.062, 17.349, 7.859], [1.062, 22.974, 7.859], [2.506, 4.856, 8.401], [2.506, 10.482, 8.401], [2.506, 16.107, 8.401], [2.506, 21.732, 8.401], [2.506, 27.357, 8.401], [4.79, 2.043, 8.402], [4.79, 7.669, 8.402], [4.79, 13.294, 8.402], [4.79, 18.919, 8.402], [4.79, 24.544, 8.402], [3.911, 3.716, 9.159], [3.911, 9.342, 9.159], [3.911, 14.967, 9.159], [3.911, 20.592, 9.159], [3.911, 26.217, 9.159], [3.384, 0.904, 9.159], [3.384, 6.529, 9.159], [3.384, 12.154, 9.159], [3.384, 17.779, 9.159], [3.384, 23.405, 9.159], [1.499, 4.878, 10.211], [1.482, 10.513, 10.203], [1.485, 16.138, 10.209], [1.486, 21.756, 10.212], [1.493, 27.404, 10.203], [0.947, 2.075, 10.209], [0.946, 7.692, 10.212], [0.938, 13.341, 10.203], [0.933, 18.941, 10.211], [0.95, 24.576, 10.203], [2.389, 0.956, 10.99], [2.394, 6.57, 10.982], [2.364, 12.2, 10.973], [2.372, 17.821, 10.986], [2.385, 23.44, 10.988], [0.06, 3.758, 10.986], [0.047, 9.377, 10.988], [0.044, 15.019, 10.99], [0.038, 20.633, 10.982], [0.068, 26.263, 10.973], [3.844, 5.35, 11.506], [3.786, 10.938, 11.529], [3.801, 16.582, 11.562], [3.815, 22.222, 11.508], [3.805, 27.819, 11.534], [3.495, 2.519, 11.563], [3.48, 8.159, 11.508], [3.49, 13.756, 11.534], [3.452, 19.413, 11.506], [3.51, 25.0, 11.529], [1.328, 0.559, 12.608], [1.42, 6.12, 12.638], [1.278, 11.81, 12.584], [1.364, 17.397, 12.64], [1.353, 23.024, 12.645], [1.069, 3.334, 12.641], [1.079, 8.961, 12.646], [1.104, 14.622, 12.609], [1.012, 20.183, 12.638], [1.154, 25.874, 12.585], [2.483, 2.079, 13.19], [2.51, 7.703, 13.169], [2.466, 13.333, 13.158], [2.5, 18.962, 13.17], [2.521, 24.585, 13.17], [4.796, 4.898, 13.17], [4.774, 10.522, 13.17], [4.812, 16.142, 13.189], [4.786, 21.766, 13.169], [4.83, 27.397, 13.158], [3.718, 0.781, 13.887], [3.956, 6.592, 13.774], [3.632, 12.022, 13.86], [3.869, 17.844, 13.864], [3.795, 23.36, 13.872], [3.428, 3.781, 13.865], [3.501, 9.297, 13.872], [3.577, 14.844, 13.886], [3.34, 20.655, 13.774], [3.664, 26.085, 13.86], [8.493, 28.202, 15.848], [6.013, 51.633, 15.904], [8.556, 37.486, 15.824], [5.96, 32.859, 15.954], [8.641, 46.744, 15.792], [6.09, 42.211, 15.85], [7.372, 30.362, 16.031], [4.671, 53.97, 15.639], [7.498, 39.907, 15.642], [4.658, 34.982, 15.623], [7.51, 49.045, 15.626], [4.8, 44.426, 16.03], [6.08, 28.147, 15.848], [8.476, 51.549, 15.824], [6.154, 37.57, 15.901], [8.392, 32.681, 15.794], [6.209, 46.921, 15.954], [8.541, 42.265, 15.847], [4.989, 30.477, 15.853], [7.081, 53.914, 15.942], [5.088, 39.852, 15.94], [7.073, 35.184, 15.952], [5.096, 49.247, 15.95], [7.183, 44.54, 15.857], [6.086, 29.544, 18.093], [8.536, 52.965, 17.977], [6.068, 38.917, 18.12], [8.54, 34.205, 17.952], [6.073, 48.306, 18.142], [8.492, 43.624, 18.078], [4.845, 31.884, 18.068], [7.302, 27.251, 18.064], [4.87, 41.314, 18.064], [7.306, 36.61, 18.099], [4.866, 50.672, 18.099], [7.327, 45.948, 18.069], [8.544, 29.562, 18.078], [6.104, 52.98, 18.122], [8.5, 38.902, 17.978], [6.099, 34.243, 18.144], [8.495, 48.268, 17.953], [6.086, 43.607, 18.094], [7.285, 31.92, 18.082], [4.858, 27.179, 17.997], [7.314, 41.243, 17.998], [4.863, 36.53, 17.966], [7.308, 50.593, 17.966], [4.887, 45.983, 18.082], [8.518, 31.039, 20.246], [6.086, 54.477, 20.246], [8.518, 40.414, 20.246], [6.086, 35.727, 20.246], [8.518, 49.79, 20.246], [6.086, 45.102, 20.246], [4.87, 28.695, 20.246], [7.302, 52.133, 20.246], [4.87, 38.07, 20.246], [7.302, 33.383, 20.246], [4.87, 47.446, 20.246], [7.302, 42.758, 20.246], [6.086, 31.039, 20.246], [8.518, 54.477, 20.246], [6.086, 40.414, 20.246], [8.518, 35.727, 20.246], [6.086, 49.79, 20.246], [8.518, 45.102, 20.246], [7.302, 28.695, 20.246], [4.87, 52.133, 20.246], [7.302, 38.07, 20.246], [4.87, 33.383, 20.246], [7.302, 47.446, 20.246], [4.87, 42.758, 20.246], [8.518, 27.914, 22.391], [6.086, 51.352, 22.391], [8.518, 37.289, 22.391], [6.086, 32.602, 22.391], [8.518, 46.664, 22.391], [6.086, 41.977, 22.391], [7.302, 30.258, 22.391], [4.87, 53.696, 22.391], [7.302, 39.633, 22.391], [4.87, 34.945, 22.391], [7.302, 49.008, 22.391], [4.87, 44.321, 22.391], [6.086, 27.914, 22.391], [8.518, 51.352, 22.391], [6.086, 37.289, 22.391], [8.518, 32.602, 22.391], [6.086, 46.664, 22.391], [8.518, 41.977, 22.391], [4.87, 30.258, 22.391], [7.302, 53.696, 22.391], [4.87, 39.633, 22.391], [7.302, 34.945, 22.391], [4.87, 49.008, 22.391], [7.302, 44.321, 22.391]]}, "run_times": ["search of a film's placings with PET-MAD (216 atoms): 196 s on 16 vCPUs (Intel Xeon).", "r²SCAN+rVV10 relaxation of a slab, 5 runs (96 to 216 atoms): 110 to 1,133 s each on 16 vCPUs (AMD EPYC)."]}